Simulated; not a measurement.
{"formula": "Mg2ScTaO6", "space_group": "R3", "property": "surface energy and band edges", "of": {"face": "(0 1 -1 2)", "terminations": ["O, with O at 0.13 Å and 2 Mg at 0.42 Å beneath it as cut", "2 O, with ScTa at 0.34 Å beneath it as cut"]}, "method": {"name": "r²SCAN on a slab", "program": "dft"}, "notes": ["The cut breaks 6.9 Mg–O (2.02 to 2.07 Å), 3.5 Sc–O (2.03 Å) and 3.5 Ta–O (1.93 Å) bonds per nm², for the two new faces together.", "The slab's two sides differ, so its energy and stress are their means, and any pair of numbers is in the order of the terminations.", "The slab is bare and stoichiometric. A learned potential (PET-OMat) chose its cut.", "The values leave out spin–orbit coupling.", "The remaining notes are on the crystal's structure and ground state.", "In a wide-gap oxide of Ti, V, Nb, Ta, Mo or W, the gap in r²SCAN is typically 0 to 15% below the measured edge of absorption, by our tests.", "With spin–orbit coupling a gap in r²SCAN is usually too narrow, so it needn't be nearer the real one than the gap without."], "caution": "Some of these results are doubtful; see the notes after them.", "structure": {"cell": {"a": 5.201, "c": 14.052}, "sites": [["Mg", "3a", 0, 0, 0], ["Mg", "3a", 0, 0, 0.499], ["Sc", "3a", 0, 0, 0.7123], ["Ta", "3a", 0, 0, 0.2074], ["O", "9b", 0.0327, 0.3444, 0.2715], ["O", "9b", 0.0408, 0.6709, 0.7756]], "relaxed_in": "r²SCAN", "starting_structure": "a calculated one from the Alexandria database", "slab": {"atoms": 50, "thickness_A": 19.0, "surface_cell": {"a": 5.2, "b": 5.56, "gamma": 90.0}}}, "values": {"mean_surface_energy_J_per_m2": null, "ionisation_energy_eV": null, "electron_affinity_eV": null}, "ground_state": {"method": "r²SCAN", "program": "dft", "energy_above_hull_meV_per_atom": 15, "magnetic_order": "none"}, "notes_on_the_results": {"notes": ["Those differ slightly, which adds to the error of any difference between the runs, and can by itself fail a check.", "As cut, the slab has an electric field inside, from a polar cut or from charge that passes between its sides, and it wasn't relaxed. Another termination of this face needn't have one. Such a field tilts a slab's levels, and makes its energy depend on its thickness. So its figures are unreliable, and none is given as a value."], "on_the_method": {"known_error": "None applies, since it gives no value."}}, "run_times": {"this_property": ["The learned potential PET-OMat, first guess at the structure, which DFT may not use (10 atoms): 10 s on 4 vCPUs (AMD EPYC).", "The learned potential PET-OMat, screening and relaxations of candidate slabs, 6 runs (at most 128 atoms): from 1.7 min (1 face) to 9.6 min (14 faces) on 16 vCPUs (AMD EPYC), summing to 22 min.", "r²SCAN single point, 2 runs (50 atoms, cell with vacuum): 34 s (16 k-points) and 1.8 min (121 k-points) on 16 vCPUs (AMD EPYC).", "r²SCAN single point, 8 runs: from 9 s (10 atoms, 96 k-points) to 40 s (40 atoms, 6 k-points, cell with vacuum) on 4 vCPUs (Intel Xeon), summing to 2.2 min.", "r²SCAN single point, 19 runs: from 15 s (40 atoms, 12 k-points, cell with vacuum) to 5.9 min (100 atoms, 64 k-points, cell with vacuum) on 16 vCPUs, summing to 26 min.", "r²SCAN relaxation in a fixed cell, 2 runs (9 k-points, cell with vacuum): 17 s (40 atoms, 5 steps) and 41 s (60 atoms, 7 steps) on 16 vCPUs (AMD EPYC).", "r²SCAN single point with band energies (60 atoms, 12 k-points, bands at 29 k-points, cell with vacuum): 69 s on 16 vCPUs (Intel Xeon).", "r²SCAN single point with band energies (10 atoms, 4×4×4 k-mesh, bands at 1 k-point): 6 s on 4 vCPUs (Intel Xeon).", "HSE06 single point with band energies (10 atoms, 4×4×4 k-mesh, bands at 5 k-points): 14 s on 16 vCPUs (AMD EPYC).", "HSE06 single point (40 atoms, 6 k-points, cell with vacuum): 50 s on 16 vCPUs (AMD EPYC).", "Together these used 15 vCPU-hours.", "These runs were for 8 cuts of its faces together."]}}